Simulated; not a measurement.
{"formula": "VW5Ir6", "space_group": "Immm", "property": "relaxed structure and formation energy", "method": {"name": "r²SCAN", "program": "dft", "known_error": "On alloys and other crystals with few anions or none in our tests, it missed measured formation enthalpies by 0.05 eV per atom and volumes by 1.5% on average. Its competing phases and elements may have used any of our builds. Put on one zero, their energies agreed within 0.13 meV per atom in nine of ten, but about one magnetic run in fifty ended in another state."}, "notes": ["A learned potential took the relaxation's first steps, and DFT finished it. No distortion of lower symmetry was looked for, except any that an order of spins or orbitals brings, so the crystal may be unstable against one.", "The values with spin–orbit coupling rest on a further run, with no atom moved. All the others leave it out.", "The hull is built from a list of measured and predicted phases of these elements, in the same method. Most of those were relaxed by a learned potential and then loosely by DFT, which in a few left the potential's cell as it was.", "In our tests the cohesive energies of 22 transition metals missed by 0.4 eV per atom on average, and a compound carries its elements' errors in proportion.", "The states at the Fermi level are averaged over about 0.1 eV.", "A label such as W1 counts that element's sites, in the structure's order.", "The formation energy is relative to bcc V, bcc W and fcc Ir.", "Our list of phases has no other structure of this formula, so none was compared."], "structure": {"cell": {"a": 3.896, "b": 7.748, "c": 11.683}, "sites": [["V", "2a", 0, 0, 0], ["W", "2d", 0.5, 0, 0.5], ["W", "4i", 0, 0, 0.332], ["W", "4j", 0.5, 0, 0.165], ["Ir", "4h", 0, 0.2521, 0.5], ["Ir", "8l", 0, 0.2492, 0.1663]], "relaxed_in": "r²SCAN", "before_relaxation": {"source": "a calculated one from the Alexandria database", "space_group": "Immm", "cell": {"a": 3.919, "b": 7.812, "c": 11.763}, "sites": [["V", "2a", 0, 0, 0], ["W", "2d", 0.5, 0, 0.5], ["W", "4i", 0, 0, 0.3319], ["W", "4j", 0.5, 0, 0.165], ["Ir", "4h", 0, 0.2523, 0.5], ["Ir", "8l", 0, 0.2491, 0.1662]]}}, "values": {"formation_energy_eV_per_atom": -0.337, "energy_above_hull_meV_per_atom": 14, "cohesive_energy_eV_per_atom": 7.61, "band_gap_eV": 0.0, "states_at_fermi_level_per_eV_per_atom": 0.51, "unenhanced_sommerfeld_coefficient_mJ_per_K2_per_mol_of_atoms": 1.2, "density_g_per_cm3": 20.0, "volume_Å3_per_atom": 14.69, "magnetic_order": "none", "formation_energy_with_spin_orbit_eV_per_atom": -0.33, "band_gap_with_spin_orbit_eV": 0.0, "states_at_fermi_level_with_spin_orbit_per_eV_per_atom": 0.53, "dimensions_of_bonding": 3, "is_polar": false, "nearest_neighbours_Å": {"W–Ir": 2.72, "V–Ir": 2.74}, "neighbours": {"V": "8 Ir at 2.74 Å and 4 W at 2.74 Å [cuboctahedron]", "W1": "8 Ir (4 at 2.75 and 4 at 2.76 Å) and 4 W at 2.77 Å [cuboctahedron]", "W2": "8 Ir (2 at 2.73, 4 at 2.75 and 2 at 2.77 Å) and 4 W (2 at 2.76 and 2 at 2.77 Å) [cuboctahedron]", "W3": "8 Ir (2 at 2.72, 4 at 2.74 and 2 at 2.77 Å), 2 V at 2.74 Å and 2 W at 2.76 Å [cuboctahedron]", "Ir1": "6 W (2 at 2.72, 2 at 2.76 and 2 at 2.77 Å), 2 V at 2.74 Å and 4 Ir at 2.75 Å [cuboctahedron]", "Ir2": "7 W at 2.73 to 2.77 Å, 1 V at 2.74 Å and 4 Ir (2 at 2.75 and 2 at 2.76 Å) [cuboctahedron]"}, "shortest_distances_of_other_pairs_Å": {"V–V": 3.9}, "lowest_mixture_of_other_formulas": [{"formula": "WIr", "space_group": "Pmma", "share_of_atoms": 0.833, "formation_energy_eV_per_atom": -0.301, "structure_is_from": "the Materials Project"}, {"formula": "VIr", "space_group": "Cmmm", "share_of_atoms": 0.167, "formation_energy_eV_per_atom": -0.605, "structure_is_from": "the Materials Project"}], "energy_above_that_mixture_meV_per_atom": 14}, "notes_on_the_results": {"notes": ["No lower state came from starting with parallel or opposed spins."]}, "run_times": {"relaxation_and_ground_state": ["The learned potential PET-OMat, first guess at the structure, which DFT may not use (12 atoms): 8 s on 4 vCPUs (AMD EPYC).", "r²SCAN single point, 7 runs (12 atoms): from 13 s (48 k-points, spin-polarised) to 39 s (189 k-points, spin-polarised, light settings) on 4 vCPUs (Intel Xeon), summing to 2.9 min.", "r²SCAN single point, 4 runs: from 19 s (12 atoms, 540 k-points) to 76 s (24 atoms, 160 k-points, spin-polarised, light settings) on 16 vCPUs (Intel Xeon), summing to 3.1 min.", "r²SCAN relaxation, 2 runs (12 atoms): 22 s (288 k-points, 5 steps) and 23 s (540 k-points, 4 steps) on 16 vCPUs (Intel Xeon).", "r²SCAN single point with band energies (12 atoms, 288 k-points, bands at 192 k-points): 17 s on 16 vCPUs (Intel Xeon).", "r²SCAN single point with density of states (12 atoms, 128 k-points, 1,024-point k-mesh for the density of states): 16 s on 16 vCPUs (Intel Xeon).", "r²SCAN+SOC single point with density of states (12 atoms, 128 k-points, 1,024-point k-mesh for the density of states): 66 s on 16 vCPUs (Intel Xeon).", "Together these used 1.7 vCPU-hours."]}}